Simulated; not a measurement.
{"formula": "BaNd2Ti3O10", "space_group": "P2_1/m", "property": "relaxed structure and ground state", "method": {"name": "PBE+D3", "program": "our DFT code", "in_general": "The crystal is relaxed with density functional theory in our DFT code, a plane-wave PAW code, using PBE+D3, with spin. That is PBE, a GGA functional, with the D3(BJ) correction for dispersion forces. DFT starts from a learned potential's guess (PET-MAD or PET-OMat) where that lies near the starting structure, and from the starting structure too where the guess goes far. A few collinear magnetic orders are tried wherever a moment survives, and the relaxation keeps the starting symmetry unless such an order lowers it. All this is at 0 K, for perfectly ordered crystals, without zero-point energy, spin–orbit coupling or a Hubbard U.", "caveats": ["Holding 4f in the core can leave false steps in formation energy against La and Lu, which keep it in the valence. We haven't measured them in PBE+D3. A frozen 4f shell overstates the lanthanides' contraction. In our r²SCAN tests against measured cells, insulators' volumes were typically 2% too large with Pr or Nd and 1 to 2% too small with Dy to Tm, against 0.5% too large with Y, La or Lu.", "Our PAW files hold the 4f electrons of Nd in the core, as those of a trivalent ion, so its 4f moments and levels are left out unless a method treats that shell by name."]}, "notes": ["Nd is calculated as trivalent, with its 4f electrons held in the core, so their moment and levels are left out. Its PAW file is pslibrary's, regenerated by Quantum ESPRESSO 7.5's atomic code with an added f projector that was set by agreement with VASP.", "Holding 4f in the core can leave false steps in formation energy against La and Lu, which keep it in the valence. We haven't measured them in PBE+D3. A frozen 4f shell overstates the lanthanides' contraction. In our r²SCAN tests against measured cells, insulators' volumes were typically 2% too large with Pr or Nd and 1 to 2% too small with Dy to Tm, against 0.5% too large with Y, La or Lu."], "values": {"volume_Å3_per_atom": 13.07, "density_g_per_cm3": 5.79, "formation_energy_eV_per_atom": -3.286, "band_gap_eV": 2.34, "least_direct_gap_eV": 2.34, "magnetic_order_without_4f_moments": "none"}, "structure": {"cell": {"a": 7.723, "b": 7.618, "c": 14.345, "beta": 97.64}, "sites": [["Ba", "2e", 0.1287, 0.25, 0.5072], ["Ba", "2e", 0.6327, 0.25, 0.5281], ["Nd", "2e", 0.2147, 0.25, 0.8522], ["Nd", "2e", 0.2913, 0.25, 0.1623], ["Nd", "2e", 0.7056, 0.25, 0.8445], ["Nd", "2e", 0.7845, 0.25, 0.1411], ["Ti", "2a", 0, 0, 0], ["Ti", "2b", 0.5, 0, 0], ["Ti", "4f", 0.0692, 0.5023, 0.2924], ["Ti", "4f", 0.422, 0.4995, 0.7045], ["O", "2e", 0.0918, 0.25, 0.2946], ["O", "2e", 0.4222, 0.25, 0.7464], ["O", "2e", 0.5571, 0.25, 0.2862], ["O", "2e", 0.5585, 0.25, 0.9862], ["O", "2e", 0.9353, 0.25, 0.9789], ["O", "2e", 0.9492, 0.25, 0.7549], ["O", "4f", 0.0443, 0.0457, 0.1329], ["O", "4f", 0.0904, 0.5488, 0.4134], ["O", "4f", 0.1861, 0.513, 0.7442], ["O", "4f", 0.2469, 0.0548, 0.988], ["O", "4f", 0.3184, 0.518, 0.2706], ["O", "4f", 0.3849, 0.0353, 0.5819], ["O", "4f", 0.481, 0.531, 0.8667]], "relaxed_in": "PBE+D3", "starting_structure": "a calculated one from the Materials Project", "before_relaxation": {"space_group": "P2_1/m", "cell": {"a": 7.785, "b": 7.676, "c": 14.544, "beta": 97.55}, "sites": [["Ba", "2e", 0.1287, 0.25, 0.5058], ["Ba", "2e", 0.6348, 0.25, 0.5336], ["Nd", "2e", 0.215, 0.25, 0.8518], ["Nd", "2e", 0.2931, 0.25, 0.1675], ["Nd", "2e", 0.7051, 0.25, 0.844], ["Nd", "2e", 0.7847, 0.25, 0.1351], ["Ti", "2a", 0, 0, 0], ["Ti", "2b", 0.5, 0, 0], ["Ti", "4f", 0.0672, 0.5019, 0.2904], ["Ti", "4f", 0.4213, 0.5004, 0.7055], ["O", "2e", 0.0934, 0.25, 0.2939], ["O", "2e", 0.4216, 0.25, 0.7476], ["O", "2e", 0.5551, 0.25, 0.286], ["O", "2e", 0.5552, 0.25, 0.9846], ["O", "2e", 0.9364, 0.25, 0.9782], ["O", "2e", 0.9505, 0.25, 0.7567], ["O", "4f", 0.0526, 0.048, 0.1316], ["O", "4f", 0.0849, 0.5487, 0.4103], ["O", "4f", 0.1874, 0.5154, 0.7486], ["O", "4f", 0.2447, 0.0459, 0.98], ["O", "4f", 0.3189, 0.5212, 0.2726], ["O", "4f", 0.382, 0.0331, 0.5838], ["O", "4f", 0.4913, 0.5337, 0.8681]]}}, "notes_on_the_results": {"notes": ["Relaxed BaNd₂Ti₃O₁₀: space group P2_1/m, 64 atoms in the primitive cell, 13.07 Å³ per atom, 5.79 g/cm³", "Neighbours: Ba1 has 7 O (6 at 2.64 to 2.68 and 1 at 3.03 Å). Ba2 has 9 O (6 at 2.67 to 2.71 and 3 at 3.36 to 3.44 Å) [2 more O at 3.72 to 3.80 Å]. Nd1 has 12 O (6 at 2.32 to 2.52 and 6 at 2.96 to 3.06 Å) [distorted NdO₁₂ cuboctahedron]. Nd2 has 10 O at 2.45 to 2.89 Å [2 more O at 3.47 to 3.54 Å]. Nd3 has 10 O (6 at 2.41 to 2.46 and 4 at 2.80 to 2.96 Å) [2 more O at 3.33 Å]. Nd4 has 12 O at 2.43 to 3.01 Å. Ti1 and Ti2 have 6 O at 1.91 to 1.98 Å [TiO₆ octahedron]. Ti3 and Ti4 have 6 O (5 at 1.76 to 2.00 and 1 at 2.30 to 2.32 Å) [TiO₆ octahedron, uneven bonds, angles 77 to 105°]. O1 has 2 Ti at 1.93 Å (170° apart), 2 Nd at 2.60 and 3.01 Å and 1 Ba at 3.03 Å. O2, O6 and O9 have 2 Ti at 1.97 to 2.00 Å (141 to 147° apart) and 2 Nd at 2.32 to 2.52 Å. O3 has 2 Ti at 1.92 Å (168° apart), 2 Nd at 2.53 and 2.90 Å and 1 Ba at 3.44 Å. O4 has 2 Ti at 1.97 Å (150° apart) and 3 Nd (1 at 2.46, 1 at 2.64 and 1 at 3.06 Å). O5 and O10 have 2 Ti at 1.98 Å (148 to 154° apart) and 3 Nd (1 at 2.44 and 2 at 2.74 to 3.00 Å). O7 has 2 Ti at 1.92 and 2.30 Å and 4 Nd (2 at 2.45 to 2.55 and 2 at 2.96 to 3.04 Å). O8 and O12 have 1 Ti at 1.76 Å and 3 Ba at 2.64 to 2.71 Å. O11 has 2 Ti at 1.99 Å (159° apart), 2 Nd at 2.41 and 2.56 Å and 1 Ba at 3.36 Å. O13 has 2 Ti at 1.91 and 2.32 Å and 4 Nd at 2.50 to 2.96 Å. The shortest Nd–Ti distance is 3.31 Å, Ba–Ti 3.61 Å, Ti–Ti 3.77 Å, Nd–Nd 3.81 Å and Ba–Ba 3.86 Å.", "Formation energy: −3.286 eV per atom, from bcc Ba (space group Im-3m), double hcp Nd (space group P6_3/mmc), ω-Ti (space group P6/mmm; PBE+D3 puts this form 15 meV per atom lower than hcp Ti) and O₂ molecules.", "Magnetism: no moments survive from a start with parallel spins. Nd's 4f moment is left out, since its 4f electrons are held in the core.", "Band gap (PBE+D3): 2.34 eV, direct, at Γ."]}, "run_times": {"this_calculation": ["The learned potential PET-OMat, first guess at the structure, which DFT may not use (64 atoms): 10 s on 4 vCPUs (Intel Xeon).", "Our DFT code, PBE+D3 single point, 2 runs (64 atoms): 43 s (48 k-points) and 57 s (12 k-points, spin-polarised) on 16 vCPUs (Intel Xeon).", "Our DFT code, PBE+D3 relaxation (64 atoms, 12 k-points, 14 steps): 2.0 min on 16 vCPUs (AMD EPYC).", "Our DFT code, PBE+D3 single point with band energies, 2 runs (64 atoms, 12 k-points): 33 s (bands at 10 k-points) and 70 s (bands at 59 k-points) on 16 vCPUs.", "s-dftd3, D3 dispersion energies at several volumes (64 atoms): 1 s on 4 vCPUs (Intel Xeon).", "Together these used 88 vCPU-minutes."]}}